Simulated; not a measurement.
{"material": "LaCu₂ on GaP(001)", "family": "metallic compounds on III–V and II–VI semiconductors", "design": {"semiconductor": "GaP", "face": "(001)", "contact": "LaCu2"}, "name": "LaCu₂ on GaP(001)", "semiconductor": "GaP", "semiconductor_face": "(001)", "contact": "LaCu2", "contact_structure": "relaxed from COD 1524225", "contact_space_group": "P6/mmm", "spin": "none, so any magnetic order is left out", "terminating_element": null, "segregated_element": null, "method": "Periodic cells of alternating semiconductor and contact, each with two interfaces and its own orientation of the contact, which takes the strain. The learned potential PET-MAD chose each cell's endings and arrangement. Our DFT code then relaxed all but the semiconductor's middle in r²SCAN (PAW, 480 eV). A barrier joins r²SCAN's Fermi level to the bulk's HSE06 band edges through the electrostatic potential in that middle, with spin–orbit coupling in the valence edge. It and the interface energy are means of the cell's two interfaces. The interface energy is against the bulk semiconductor and the strained contact, whose strain energy is the learned potential's, at the chemical potentials given, which are in the middle of any range that is left free, and against the pure element for any added atoms. That with no reservoir has each cell at the potentials that favour it least, of those that the two crystals allow. A relaxation has settled once its forces are under 0.12 eV/Å and the next step promises under 0.03 eV, or once they are under 0.35 eV/Å and two steps have gained under 0.03 eV.", "check_against_measurements": {"summary": "This method failed its comparison with measurements on such contacts. Against 47 published barriers of cleanly laid contacts on III–V crystals, nearly all pure metals and two on an antimony-covered face, it was 0.30 eV off (root mean square), and 0.19 eV too low on average. The difference between two contacts on one crystal was 0.22 eV off, which is worse than the 0.17 eV of predicting none, though the difference between two semiconductors under one metal did beat that. These compounds, the ordered alloys and interface energies are unchecked. So these values are this method's, and aren't known to be a real contact's.", "properties": {}}, "notes": ["every interface is clean and at 0 K; the search lets the outer 3 to 4 Å of each crystal mix, which for a reactive metal can take up most or all of the contact, as that may be only 11 Å thick", "the search is short and can miss the lowest arrangement, and the barriers have no image lowering or band bending", "the k-mesh is shifted to leave out the zone's centre, so states at a band's very edge aren't sampled; a negative barrier means that the Fermi level lies in the band, and its size is rough", "VASP supplied the band edges' small steps from the k-mesh to the true extrema, and the spin–orbit shift"], "caution": "Some of these results are doubtful; see the notes after them.", "electron_barrier_eV": 0.75, "hole_barrier_eV": 1.49, "hse06_band_gap_eV": 2.23, "interface_energy_J_per_m2": -1.22, "interface_energy_with_no_reservoir_J_per_m2": -0.72, "values_are": "means over the cells", "cells_without_a_result": 0, "barrier_standard_error_eV": 0.15, "barrier_standard_error_is": "from the difference between a cell's two interfaces", "chemical_potentials_against_the_elements_eV": {"Ga": -0.53, "P": -0.53, "La": -0.3, "Cu": -0.15}, "cells": [{"contact_face": "(11-20)", "contact_strains_percent": [3.5, -0.2], "area_angstrom2": 59.4, "formula": "Cu21Ga36La16P40", "electron_barrier_eV": 0.48, "hole_barrier_eV": 1.76, "interface_energy_J_per_m2": -1.31, "k_mesh": [4, 4, 1], "largest_force_eV_per_angstrom": 0.048, "relaxation_settled": true, "thickest_mixed_layer_angstrom": 1.4, "contact_atoms": 37, "contact_atoms_over_3.6_angstrom_from_the_semiconductors": 18, "structure_from_the_learned_potential": {"lattice_angstrom": [[7.707, 0.0, 0.0], [0.0, 7.707, 0.0], [-3.852, -3.846, 38.88]], "species": ["Cu", "Cu", "Cu", "Cu", "La", "La", "La", "P", "P", "La", "P", "P", "Cu", "La", "Ga", "Ga", "Ga", "Ga", "P", "P", "P", "P", "Ga", "Ga", "Ga", "Ga", "P", "P", "P", "P", "Ga", "Ga", "Ga", "Ga", "P", "P", "P", "P", "Ga", "Ga", "Ga", "Ga", "P", "P", "P", "P", "Ga", "Ga", "Ga", "Ga", "P", "P", "P", "P", "Ga", "Ga", "Ga", "Ga", "P", "P", "P", "P", "Ga", "Ga", "Ga", "Ga", "P", "P", "P", "P", "Ga", "Ga", "Ga", "Ga", "P", "P", "P", "P", "Ga", "Ga", "Ga", "Ga", "La", "La", "La", "P", "P", "P", "P", "La", "La", "Cu", "Cu", "Cu", "Cu", "Cu", "Cu", "Cu", "Cu", "La", "La", "Cu", "Cu", "Cu", "Cu", "La", "La", "Cu", "Cu", "Cu", "Cu", "La", "La"], "cartesian_positions_angstrom": [[4.529, 3.913, -16.038], [4.53, 7.626, -16.039], [7.033, -0.01, -16.014], [7.033, 3.841, -16.013], [1.932, 5.768, -15.921], [1.922, 1.913, -15.562], [5.676, 1.911, -14.07], [3.529, 3.861, -13.862], [3.529, 7.672, -13.864], [5.768, 5.765, -13.974], [0.263, 7.707, -13.828], [0.262, 3.827, -13.824], [0.64, 1.912, -12.57], [1.898, 5.769, -12.346], [4.432, 3.816, -11.598], [4.429, 0.027, -11.602], [6.969, 3.857, -11.536], [6.966, 7.695, -11.54], [3.868, 1.921, -10.307], [-0.01, 1.924, -10.273], [3.911, 5.777, -10.234], [7.628, 5.78, -10.207], [1.941, 1.926, -8.895], [5.74, 1.927, -8.85], [1.925, 5.78, -8.83], [5.763, 5.782, -8.735], [1.929, 3.839, -7.518], [1.929, 0.013, -7.518], [5.78, 3.83, -7.47], [5.78, 0.024, -7.469], [3.844, 3.852, -6.108], [3.844, 0.004, -6.108], [0.012, 3.851, -6.111], [0.012, 0.005, -6.11], [3.854, 5.781, -4.769], [3.854, 1.927, -4.769], [0.0, 5.781, -4.769], [0.0, 1.927, -4.769], [5.781, 1.927, -3.406], [5.781, 5.781, -3.406], [1.927, 1.927, -3.406], [1.927, 5.781, -3.406], [5.781, 3.854, -2.044], [5.781, 0.0, -2.044], [1.927, 3.854, -2.044], [1.927, 0.0, -2.044], [0.0, 0.0, -0.681], [0.0, 3.854, -0.681], [3.854, 0.0, -0.681], [3.854, 3.854, -0.681], [0.0, 1.927, 0.681], [0.0, 5.781, 0.681], [3.854, 1.927, 0.681], [3.854, 5.781, 0.681], [1.927, 5.781, 2.044], [1.927, 1.927, 2.044], [5.781, 5.781, 2.044], [5.781, 1.927, 2.044], [1.927, 0.0, 3.406], [1.927, 3.854, 3.406], [5.781, 0.0, 3.406], [5.781, 3.854, 3.406], [3.854, 3.854, 4.769], [3.854, 0.0, 4.769], [7.708, 3.854, 4.769], [7.708, 0.0, 4.769], [3.811, 5.78, 6.131], [3.847, 1.926, 6.162], [7.749, 5.78, 6.13], [7.714, 1.926, 6.161], [5.781, 5.783, 7.356], [5.781, 1.927, 7.491], [1.927, 1.928, 7.529], [1.927, 5.78, 7.557], [5.78, 3.943, 8.84], [5.781, 7.62, 8.841], [1.927, 0.02, 8.983], [1.924, 3.832, 8.986], [3.888, 4.546, 10.21], [3.887, 7.016, 10.212], [7.677, 7.016, 10.21], [7.672, 4.549, 10.214], [5.785, 1.924, 10.948], [1.929, 1.924, 11.625], [1.931, 5.776, 12.59], [4.066, 3.756, 12.472], [4.065, 0.093, 12.478], [7.495, 0.091, 12.477], [7.495, 3.757, 12.476], [5.783, 5.78, 14.101], [5.775, 1.926, 14.499], [0.714, 0.104, 14.571], [0.715, 3.75, 14.57], [3.145, 3.756, 14.574], [3.143, 0.099, 14.578], [7.034, 3.902, 16.569], [7.035, -0.046, 16.569], [4.534, 3.906, 16.571], [4.535, -0.049, 16.571], [1.926, 5.778, 16.622], [1.929, 1.926, 16.696], [3.23, 3.894, 18.716], [3.23, -0.038, 18.715], [0.635, 3.882, 18.714], [0.636, -0.026, 18.713], [5.786, 5.778, 18.71], [5.782, 1.925, 18.704], [7.025, 3.867, 20.839], [7.026, -0.015, 20.838], [4.539, 3.894, 20.852], [4.538, -0.037, 20.852], [1.918, 5.778, 20.798], [1.957, 1.924, 20.763]]}, "structure_relaxed_in_r2scan": {"lattice_angstrom": [[7.707, 0.0, 0.0], [0.0, 7.707, 0.0], [-3.862, -3.85, 39.037]], "species": ["Cu", "Cu", "Cu", "Cu", "La", "La", "La", "P", "P", "La", "P", "P", "Cu", "La", "Ga", "Ga", "Ga", "Ga", "P", "P", "P", "P", "Ga", "Ga", "Ga", "Ga", "P", "P", "P", "P", "Ga", "Ga", "Ga", "Ga", "P", "P", "P", "P", "Ga", "Ga", "Ga", "Ga", "P", "P", "P", "P", "Ga", "Ga", "Ga", "Ga", "P", "P", "P", "P", "Ga", "Ga", "Ga", "Ga", "P", "P", "P", "P", "Ga", "Ga", "Ga", "Ga", "P", "P", "P", "P", "Ga", "Ga", "Ga", "Ga", "P", "P", "P", "P", "Ga", "Ga", "Ga", "Ga", "La", "La", "La", "P", "P", "P", "P", "La", "La", "Cu", "Cu", "Cu", "Cu", "Cu", "Cu", "Cu", "Cu", "La", "La", "Cu", "Cu", "Cu", "Cu", "La", "La", "Cu", "Cu", "Cu", "Cu", "La", "La"], "cartesian_positions_angstrom": [[4.505, 3.941, -16.15], [4.505, 7.615, -16.149], [7.086, -0.018, -16.122], [7.086, 3.865, -16.122], [1.923, 5.777, -16.032], [1.936, 1.924, -15.638], [5.69, 1.926, -14.319], [3.564, 3.868, -13.895], [3.564, 7.691, -13.894], [5.762, 5.779, -14.071], [0.226, 7.717, -13.861], [0.226, 3.84, -13.861], [0.624, 1.925, -12.634], [1.901, 5.78, -12.481], [4.438, 3.794, -11.647], [4.438, 0.06, -11.647], [6.95, 3.855, -11.59], [6.95, 7.706, -11.59], [3.866, 1.927, -10.304], [-0.02, 1.928, -10.3], [3.887, 5.781, -10.284], [7.659, 5.781, -10.249], [1.928, 1.927, -8.939], [5.749, 1.927, -8.877], [1.931, 5.781, -8.873], [5.763, 5.78, -8.819], [1.928, 3.84, -7.528], [1.928, 0.014, -7.528], [5.779, 3.843, -7.493], [5.78, 0.011, -7.493], [3.845, 3.852, -6.136], [3.845, 0.002, -6.136], [0.008, 3.852, -6.138], [0.008, 0.001, -6.138], [3.854, 5.781, -4.769], [3.854, 1.927, -4.769], [0.0, 5.781, -4.769], [0.0, 1.927, -4.769], [5.781, 1.927, -3.406], [5.781, 5.781, -3.406], [1.927, 1.927, -3.406], [1.927, 5.781, -3.406], [5.781, 3.854, -2.044], [5.781, 0.0, -2.044], [1.927, 3.854, -2.044], [1.927, 0.0, -2.044], [0.0, 0.0, -0.681], [0.0, 3.854, -0.681], [3.854, 0.0, -0.681], [3.854, 3.854, -0.681], [0.0, 1.927, 0.681], [0.0, 5.781, 0.681], [3.854, 1.927, 0.681], [3.854, 5.781, 0.681], [1.927, 5.781, 2.044], [1.927, 1.927, 2.044], [5.781, 5.781, 2.044], [5.781, 1.927, 2.044], [1.927, 0.0, 3.406], [1.927, 3.854, 3.406], [5.781, 0.0, 3.406], [5.781, 3.854, 3.406], [3.854, 3.854, 4.769], [3.854, 0.0, 4.769], [7.708, 3.854, 4.769], [7.708, 0.0, 4.769], [3.826, 5.78, 6.131], [3.842, 1.927, 6.147], [7.735, 5.78, 6.131], [7.72, 1.927, 6.147], [5.781, 5.781, 7.42], [5.781, 1.927, 7.491], [1.927, 1.927, 7.552], [1.927, 5.781, 7.561], [5.781, 3.904, 8.86], [5.781, 7.658, 8.86], [1.926, 0.018, 8.97], [1.926, 3.836, 8.969], [3.867, 4.556, 10.226], [3.868, 7.005, 10.226], [7.694, 7.006, 10.227], [7.694, 4.556, 10.227], [5.779, 1.927, 11.057], [1.926, 1.926, 11.695], [1.924, 5.78, 12.907], [4.036, 3.777, 12.476], [4.036, 0.076, 12.476], [7.523, 0.077, 12.478], [7.523, 3.777, 12.478], [5.78, 5.78, 14.015], [5.78, 1.926, 14.54], [0.716, 0.322, 14.616], [0.716, 3.53, 14.616], [3.142, 3.543, 14.617], [3.141, 0.309, 14.617], [7.027, 3.905, 16.58], [7.028, -0.054, 16.58], [4.54, 3.917, 16.581], [4.541, -0.065, 16.58], [1.927, 5.78, 16.678], [1.936, 1.926, 16.822], [3.262, 3.936, 18.762], [3.262, -0.084, 18.762], [0.604, 3.917, 18.76], [0.605, -0.064, 18.76], [5.791, 5.779, 18.745], [5.786, 1.926, 18.726], [7.024, 3.882, 20.892], [7.024, -0.028, 20.891], [4.541, 3.91, 20.903], [4.542, -0.057, 20.902], [1.915, 5.781, 20.839], [1.953, 1.928, 20.87]]}}, {"contact_face": "(10-11)", "contact_strains_percent": [2.8, -6.1], "area_angstrom2": 44.6, "formula": "Cu20Ga26La15P29", "electron_barrier_eV": 0.9, "hole_barrier_eV": 1.33, "interface_energy_J_per_m2": -1.33, "rough_electron_barriers_at_the_semiconductors_upper_and_lower_faces_from_the_field_in_its_middle_eV": [1.37, 0.44], "depth_of_the_deepest_atom_whose_bonding_differs_from_the_bulks_angstrom": 4.1, "k_mesh": [6, 4, 1], "largest_force_eV_per_angstrom": 0.077, "relaxation_settled": true, "thickest_mixed_layer_angstrom": 7.3, "contact_atoms": 35, "contact_atoms_over_3.6_angstrom_from_the_semiconductors": 15, "structure_from_the_learned_potential": {"lattice_angstrom": [[3.854, 3.854, 0.0], [-7.707, 3.854, 0.0], [-1.892, 0.868, 41.62]], "species": ["Cu", "Cu", "Cu", "La", "P", "Cu", "La", "P", "P", "La", "La", "Cu", "P", "P", "La", "Ga", "Ga", "P", "Cu", "Ga", "Ga", "Ga", "P", "P", "P", "Ga", "Ga", "Ga", "P", "P", "P", "Ga", "Ga", "Ga", "P", "P", "P", "Ga", "Ga", "Ga", "P", "P", "P", "Ga", "Ga", "Ga", "P", "P", "P", "Ga", "Ga", "Ga", "P", "P", "P", "Ga", "Ga", "Ga", "P", "P", "P", "Ga", "La", "La", "Ga", "Ga", "P", "La", "P", "La", "Cu", "Cu", "Cu", "Cu", "La", "La", "Cu", "Cu", "Cu", "Cu", "La", "La", "Cu", "Cu", "Cu", "Cu", "La", "La", "Cu", "Cu"], "cartesian_positions_angstrom": [[-3.226, 5.505, -17.903], [-5.182, 3.171, -17.215], [-1.371, 1.407, -17.0], [1.519, 2.308, -17.12], [0.236, 5.392, -16.372], [-3.609, 7.388, -16.191], [-2.216, 4.049, -15.782], [-0.268, 1.898, -14.88], [-4.286, 5.786, -14.65], [1.498, 4.138, -13.841], [-6.239, 3.893, -13.284], [-3.435, 4.738, -12.823], [-3.748, 2.443, -12.297], [1.404, 2.383, -11.259], [-1.298, 3.747, -11.104], [-3.707, 6.095, -10.868], [-0.327, 0.813, -10.798], [-3.823, 2.298, -10.072], [-3.842, 4.346, -9.105], [-5.676, 5.918, -8.985], [-1.751, 1.687, -8.915], [-2.059, 5.921, -8.82], [-1.852, 3.778, -7.581], [-5.812, 3.962, -7.52], [1.87, 3.798, -7.448], [-3.828, 3.848, -6.146], [-0.035, 0.01, -6.105], [-0.026, 3.855, -6.083], [-3.854, 5.781, -4.769], [0.0, 1.927, -4.769], [-3.854, 1.927, -4.769], [-1.927, 1.927, -3.406], [-1.927, 5.781, -3.406], [1.927, 1.927, -3.406], [-1.927, 3.854, -2.044], [-5.781, 3.854, -2.044], [1.927, 3.854, -2.044], [0.0, 0.0, -0.681], [0.0, 3.854, -0.681], [-3.854, 3.854, -0.681], [0.0, 1.927, 0.681], [-3.854, 1.927, 0.681], [-3.854, 5.781, 0.681], [-1.927, 5.781, 2.044], [1.927, 1.927, 2.044], [-1.927, 1.927, 2.044], [-5.781, 3.854, 3.406], [1.927, 3.854, 3.406], [-1.927, 3.854, 3.406], [0.0, 3.854, 4.769], [-3.854, 3.854, 4.769], [0.0, 0.0, 4.769], [-3.839, 1.925, 6.102], [-3.841, 5.779, 6.114], [-0.026, 1.927, 6.18], [-1.892, 5.732, 7.438], [1.984, 1.98, 7.486], [-2.024, 1.858, 7.56], [-5.876, 3.803, 8.811], [-1.923, 3.874, 8.882], [1.912, 3.812, 9.013], [-3.991, 4.398, 10.034], [0.059, 1.809, 10.207], [-1.632, 5.785, 11.121], [-2.608, 2.92, 11.642], [1.219, 4.276, 11.691], [-7.166, 3.893, 13.225], [-4.532, 5.017, 13.552], [-3.585, 2.028, 13.735], [-0.669, 2.995, 13.979], [2.179, 3.978, 14.013], [-1.894, 6.186, 14.352], [1.476, 2.654, 16.016], [-2.406, 4.606, 16.144], [-3.574, 7.563, 16.525], [0.333, 5.647, 16.674], [-4.712, 4.728, 16.926], [-0.78, 2.895, 17.097], [-5.341, 3.218, 18.857], [-1.386, 1.412, 18.988], [1.411, 2.373, 19.203], [-2.664, 4.324, 19.332], [-3.619, 7.444, 20.04], [0.092, 5.325, 19.764], [-4.304, 5.556, 21.597], [-0.597, 3.541, 21.36], [-1.813, 0.91, 22.018], [-5.452, 2.766, 22.279], [0.974, 1.644, 22.152], [-2.766, 3.808, 22.629]]}, "structure_relaxed_in_r2scan": {"lattice_angstrom": [[3.854, 3.854, 0.0], [-7.707, 3.854, 0.0], [-1.873, 0.898, 41.676]], "species": ["Cu", "Cu", "Cu", "La", "P", "Cu", "La", "P", "P", "La", "La", "Cu", "P", "P", "La", "Ga", "Ga", "P", "Cu", "Ga", "Ga", "Ga", "P", "P", "P", "Ga", "Ga", "Ga", "P", "P", "P", "Ga", "Ga", "Ga", "P", "P", "P", "Ga", "Ga", "Ga", "P", "P", "P", "Ga", "Ga", "Ga", "P", "P", "P", "Ga", "Ga", "Ga", "P", "P", "P", "Ga", "Ga", "Ga", "P", "P", "P", "Ga", "La", "La", "Ga", "Ga", "P", "La", "P", "La", "Cu", "Cu", "Cu", "Cu", "La", "La", "Cu", "Cu", "Cu", "Cu", "La", "La", "Cu", "Cu", "Cu", "Cu", "La", "La", "Cu", "Cu"], "cartesian_positions_angstrom": [[-3.158, 5.513, -17.896], [-5.129, 3.176, -17.242], [-1.355, 1.406, -17.034], [1.547, 2.323, -17.114], [0.264, 5.359, -16.384], [-3.559, 7.365, -16.215], [-2.193, 4.016, -15.761], [-0.261, 1.866, -14.928], [-4.269, 5.798, -14.636], [1.508, 4.144, -13.806], [-6.247, 3.923, -13.295], [-3.414, 4.703, -12.839], [-3.744, 2.456, -12.29], [1.422, 2.306, -11.251], [-1.27, 3.799, -11.062], [-3.703, 6.095, -10.879], [-0.425, 0.802, -10.892], [-3.803, 2.374, -10.081], [-3.837, 4.385, -9.069], [-5.752, 5.89, -8.981], [-1.755, 1.681, -8.916], [-2.055, 5.956, -8.842], [-1.859, 3.78, -7.591], [-5.823, 3.962, -7.501], [1.869, 3.788, -7.443], [-3.825, 3.853, -6.16], [-0.041, 0.002, -6.105], [-0.039, 3.856, -6.101], [-3.854, 5.781, -4.769], [0.0, 1.927, -4.769], [-3.854, 1.927, -4.769], [-1.927, 1.927, -3.406], [-1.927, 5.781, -3.406], [1.927, 1.927, -3.406], [-1.927, 3.854, -2.044], [-5.781, 3.854, -2.044], [1.927, 3.854, -2.044], [0.0, 0.0, -0.681], [0.0, 3.854, -0.681], [-3.854, 3.854, -0.681], [0.0, 1.927, 0.681], [-3.854, 1.927, 0.681], [-3.854, 5.781, 0.681], [-1.927, 5.781, 2.044], [1.927, 1.927, 2.044], [-1.927, 1.927, 2.044], [-5.781, 3.854, 3.406], [1.927, 3.854, 3.406], [-1.927, 3.854, 3.406], [0.0, 3.854, 4.769], [-3.854, 3.854, 4.769], [0.0, 0.0, 4.769], [-3.853, 1.927, 6.089], [-3.837, 5.774, 6.102], [-0.036, 1.929, 6.172], [-1.898, 5.719, 7.445], [1.976, 1.98, 7.471], [-2.043, 1.867, 7.561], [-5.871, 3.804, 8.782], [-1.94, 3.872, 8.898], [1.888, 3.818, 8.995], [-4.029, 4.514, 10.038], [0.078, 1.763, 10.227], [-1.627, 5.832, 11.128], [-2.562, 2.958, 11.635], [1.214, 4.297, 11.721], [-7.14, 3.904, 13.223], [-4.497, 5.046, 13.421], [-3.596, 2.013, 13.678], [-0.654, 2.966, 13.964], [2.188, 3.951, 14.061], [-1.862, 6.221, 14.38], [1.474, 2.646, 16.053], [-2.427, 4.606, 16.144], [-3.58, 7.558, 16.499], [0.318, 5.632, 16.626], [-4.723, 4.724, 16.946], [-0.808, 2.893, 17.114], [-5.352, 3.197, 18.87], [-1.394, 1.351, 18.96], [1.398, 2.358, 19.243], [-2.677, 4.306, 19.358], [-3.624, 7.392, 20.011], [0.091, 5.295, 19.732], [-4.296, 5.569, 21.637], [-0.55, 3.574, 21.407], [-1.744, 0.944, 22.029], [-5.422, 2.746, 22.301], [1.038, 1.69, 22.254], [-2.736, 3.815, 22.648]]}}, {"contact_face": "(10-12)", "contact_strains_percent": [2.7, 0.2], "area_angstrom2": 74.3, "formula": "Cu29Ga45La20P50", "electron_barrier_eV": 0.87, "hole_barrier_eV": 1.36, "interface_energy_J_per_m2": -1.03, "k_mesh": [4, 4, 1], "largest_force_eV_per_angstrom": 0.069, "relaxation_settled": true, "thickest_mixed_layer_angstrom": 5.6, "contact_atoms": 49, "contact_atoms_over_3.6_angstrom_from_the_semiconductors": 17, "structure_from_the_learned_potential": {"lattice_angstrom": [[3.854, 7.707, 0.0], [-7.707, 3.854, 0.0], [-2.185, -1.446, 39.805]], "species": ["Cu", "Cu", "Cu", "P", "La", "P", "Cu", "Cu", "P", "La", "La", "P", "Cu", "La", "Ga", "P", "Cu", "La", "Ga", "Ga", "Ga", "Ga", "La", "P", "P", "P", "P", "P", "Ga", "Ga", "Ga", "Ga", "Ga", "P", "P", "P", "P", "P", "Ga", "Ga", "Ga", "Ga", "Ga", "P", "P", "P", "P", "P", "Ga", "Ga", "Ga", "Ga", "Ga", "P", "P", "P", "P", "P", "Ga", "Ga", "Ga", "Ga", "Ga", "P", "P", "P", "P", "P", "Ga", "Ga", "Ga", "Ga", "Ga", "P", "P", "P", "P", "P", "Ga", "Ga", "Ga", "Ga", "Ga", "P", "P", "P", "P", "P", "Ga", "Ga", "Ga", "Ga", "Ga", "P", "P", "P", "P", "P", "Ga", "Ga", "Ga", "Ga", "La", "La", "P", "P", "P", "Ga", "Cu", "La", "P", "La", "Cu", "Cu", "Cu", "P", "La", "La", "Cu", "Cu", "Cu", "Cu", "La", "La", "Cu", "Cu", "Cu", "Cu", "La", "La", "Cu", "Cu", "Cu", "Cu", "La", "La", "Cu", "Cu", "Cu", "Cu", "La", "La", "Cu", "Cu"], "cartesian_positions_angstrom": [[0.397, 4.473, -18.012], [-3.083, 6.473, -16.999], [2.717, 8.375, -17.347], [0.493, 8.51, -16.907], [-2.137, 9.557, -16.156], [-7.156, 4.564, -15.807], [-4.646, 4.838, -15.648], [0.554, 3.026, -15.851], [-4.663, 7.281, -15.543], [1.256, 5.927, -15.626], [-2.199, 1.967, -14.491], [-0.266, 4.119, -13.921], [-4.178, 8.648, -13.806], [-2.457, 6.024, -13.805], [-4.124, 11.102, -13.931], [-4.418, 3.637, -13.654], [-2.171, 9.834, -13.108], [-6.105, 5.949, -12.898], [-0.734, 7.952, -12.02], [-3.516, 7.962, -11.632], [-0.803, 3.952, -11.546], [-3.324, 3.827, -11.488], [2.218, 7.449, -11.355], [-0.086, 5.876, -10.343], [-3.87, 5.849, -10.355], [-0.024, 2.018, -10.345], [0.0, 9.589, -10.287], [-3.77, 9.59, -10.022], [-5.802, 5.812, -8.935], [-1.949, 5.846, -8.883], [-1.915, 1.948, -8.848], [1.887, 5.651, -8.792], [-1.843, 9.638, -8.754], [1.937, 7.684, -7.522], [-1.949, 3.884, -7.529], [-5.759, 3.906, -7.514], [-1.902, 7.698, -7.451], [-5.812, 7.642, -7.45], [0.023, 7.703, -6.112], [-3.856, 3.868, -6.126], [-3.849, 7.709, -6.114], [0.018, 0.001, -6.139], [-0.037, 3.848, -6.116], [-3.854, 1.927, -4.769], [-3.854, 5.781, -4.769], [-3.854, 9.634, -4.769], [0.0, 1.927, -4.769], [0.0, 5.781, -4.769], [1.927, 5.781, -3.406], [-1.927, 1.927, -3.406], [-1.927, 5.781, -3.406], [-1.927, 9.634, -3.406], [-5.781, 5.781, -3.406], [1.927, 7.708, -2.044], [-1.927, 3.854, -2.044], [-1.927, 7.708, -2.044], [-5.781, 3.854, -2.044], [1.927, 3.854, -2.044], [-3.854, 7.708, -0.681], [0.0, 0.0, -0.681], [0.0, 3.854, -0.681], [0.0, 7.708, -0.681], [-3.854, 3.854, -0.681], [-3.854, 9.634, 0.681], [0.0, 1.927, 0.681], [0.0, 5.781, 0.681], [0.0, 9.634, 0.681], [-3.854, 5.781, 0.681], [-1.927, 5.781, 2.044], [-1.927, 9.634, 2.044], [-5.781, 5.781, 2.044], [1.927, 5.781, 2.044], [-1.927, 1.927, 2.044], [-1.927, 7.708, 3.406], [-5.781, 3.854, 3.406], [1.927, 3.854, 3.406], [1.927, 7.708, 3.406], [-1.927, 3.854, 3.406], [0.0, 3.854, 4.769], [0.0, 7.708, 4.769], [-3.854, 3.854, 4.769], [-3.854, 7.708, 4.769], [-3.854, 11.561, 4.769], [-0.008, 5.76, 6.112], [-0.03, 9.652, 6.127], [-3.847, 5.769, 6.144], [-3.849, 9.63, 6.182], [0.028, 1.942, 6.136], [1.892, 5.624, 7.475], [-1.933, 2.02, 7.416], [-1.907, 5.73, 7.478], [-5.764, 5.752, 7.521], [-1.915, 9.661, 7.562], [1.873, 7.712, 8.714], [-5.729, 3.892, 8.982], [-2.033, 7.632, 8.894], [-5.694, 7.597, 9.02], [-1.858, 3.858, 8.992], [-0.099, 8.561, 9.696], [0.113, 2.708, 10.272], [-0.121, 0.292, 10.101], [-3.697, 4.416, 10.448], [0.266, 5.65, 10.508], [-3.689, 7.901, 11.337], [-4.032, 2.227, 11.476], [-4.612, 10.624, 12.015], [0.865, 3.377, 12.54], [-1.357, 9.002, 13.382], [-2.891, 5.426, 12.571], [-5.787, 4.25, 12.9], [-0.917, 6.72, 12.771], [-1.743, 1.699, 13.185], [-0.813, 4.531, 13.708], [-4.462, 6.677, 14.316], [-6.907, 6.639, 14.9], [-3.081, 4.235, 14.545], [2.017, 5.59, 14.528], [-1.78, 6.924, 15.472], [-4.112, 2.298, 15.276], [-0.188, 0.553, 15.548], [-2.736, 9.919, 15.643], [1.187, 8.136, 16.075], [-1.521, 3.196, 16.852], [-5.136, 4.946, 16.806], [-4.004, 7.934, 16.81], [0.231, 6.175, 17.395], [1.296, 3.867, 17.266], [-2.34, 6.181, 18.328], [-0.982, 9.008, 18.228], [3.039, 6.715, 18.103], [0.37, 1.855, 18.781], [-3.311, 4.036, 19.65], [-2.04, 1.88, 19.551], [-5.854, 3.786, 19.615], [-4.716, 6.709, 19.891], [-0.387, 4.728, 19.923], [0.776, 7.418, 20.066], [-3.234, 9.347, 20.466], [-1.807, 7.274, 20.62], [2.071, 5.434, 21.253], [-0.346, 0.446, 21.537], [-4.502, 2.233, 21.872], [-3.001, 5.251, 22.002], [0.924, 3.201, 22.167]]}, "structure_relaxed_in_r2scan": {"lattice_angstrom": [[3.854, 7.707, 0.0], [-7.707, 3.854, 0.0], [-2.1, -1.512, 39.917]], "species": ["Cu", "Cu", "Cu", "P", "La", "P", "Cu", "Cu", "P", "La", "La", "P", "Cu", "La", "Ga", "P", "Cu", "La", "Ga", "Ga", "Ga", "Ga", "La", "P", "P", "P", "P", "P", "Ga", "Ga", "Ga", "Ga", "Ga", "P", "P", "P", "P", "P", "Ga", "Ga", "Ga", "Ga", "Ga", "P", "P", "P", "P", "P", "Ga", "Ga", "Ga", "Ga", "Ga", "P", "P", "P", "P", "P", "Ga", "Ga", "Ga", "Ga", "Ga", "P", "P", "P", "P", "P", "Ga", "Ga", "Ga", "Ga", "Ga", "P", "P", "P", "P", "P", "Ga", "Ga", "Ga", "Ga", "Ga", "P", "P", "P", "P", "P", "Ga", "Ga", "Ga", "Ga", "Ga", "P", "P", "P", "P", "P", "Ga", "Ga", "Ga", "Ga", "La", "La", "P", "P", "P", "Ga", "Cu", "La", "P", "La", "Cu", "Cu", "Cu", "P", "La", "La", "Cu", "Cu", "Cu", "Cu", "La", "La", "Cu", "Cu", "Cu", "Cu", "La", "La", "Cu", "Cu", "Cu", "Cu", "La", "La", "Cu", "Cu", "Cu", "Cu", "La", "La", "Cu", "Cu"], "cartesian_positions_angstrom": [[0.386, 4.482, -18.038], [-3.057, 6.496, -17.05], [2.775, 8.437, -17.226], [0.524, 8.47, -16.955], [-2.126, 9.56, -16.251], [-7.068, 4.587, -15.768], [-4.643, 4.933, -15.676], [0.244, 2.997, -15.962], [-4.553, 7.387, -15.592], [1.227, 5.867, -15.623], [-2.254, 1.866, -14.441], [-0.298, 4.019, -13.913], [-4.072, 8.675, -13.809], [-2.37, 6.032, -13.975], [-4.088, 11.1, -13.956], [-4.3, 3.746, -13.681], [-2.065, 9.955, -13.151], [-6.038, 5.978, -12.943], [-0.759, 7.929, -12.007], [-3.453, 7.912, -11.646], [-0.812, 3.965, -11.527], [-3.334, 3.852, -11.458], [2.267, 7.441, -11.386], [-0.073, 5.889, -10.335], [-3.892, 5.854, -10.312], [-0.031, 2.001, -10.355], [-0.014, 9.573, -10.292], [-3.77, 9.565, -10.038], [-5.821, 5.799, -8.934], [-1.957, 5.858, -8.897], [-1.922, 1.936, -8.861], [1.892, 5.65, -8.806], [-1.853, 9.645, -8.772], [1.933, 7.677, -7.522], [-1.947, 3.883, -7.537], [-5.772, 3.899, -7.502], [-1.909, 7.71, -7.45], [-5.818, 7.641, -7.452], [0.02, 7.701, -6.123], [-3.854, 3.868, -6.138], [-3.855, 7.708, -6.125], [0.004, -0.002, -6.144], [-0.042, 3.847, -6.126], [-3.854, 1.927, -4.769], [-3.854, 5.781, -4.769], [-3.854, 9.634, -4.769], [0.0, 1.927, -4.769], [0.0, 5.781, -4.769], [1.927, 5.781, -3.406], [-1.927, 1.927, -3.406], [-1.927, 5.781, -3.406], [-1.927, 9.634, -3.406], [-5.781, 5.781, -3.406], [1.927, 7.708, -2.044], [-1.927, 3.854, -2.044], [-1.927, 7.708, -2.044], [-5.781, 3.854, -2.044], [1.927, 3.854, -2.044], [-3.854, 7.708, -0.681], [0.0, 0.0, -0.681], [0.0, 3.854, -0.681], [0.0, 7.708, -0.681], [-3.854, 3.854, -0.681], [-3.854, 9.634, 0.681], [0.0, 1.927, 0.681], [0.0, 5.781, 0.681], [0.0, 9.634, 0.681], [-3.854, 5.781, 0.681], [-1.927, 5.781, 2.044], [-1.927, 9.634, 2.044], [-5.781, 5.781, 2.044], [1.927, 5.781, 2.044], [-1.927, 1.927, 2.044], [-1.927, 7.708, 3.406], [-5.781, 3.854, 3.406], [1.927, 3.854, 3.406], [1.927, 7.708, 3.406], [-1.927, 3.854, 3.406], [0.0, 3.854, 4.769], [0.0, 7.708, 4.769], [-3.854, 3.854, 4.769], [-3.854, 7.708, 4.769], [-3.854, 11.561, 4.769], [-0.01, 5.768, 6.1], [-0.045, 9.655, 6.127], [-3.844, 5.768, 6.138], [-3.876, 9.632, 6.141], [0.031, 1.944, 6.128], [1.882, 5.628, 7.466], [-1.934, 2.067, 7.417], [-1.894, 5.759, 7.489], [-5.755, 5.76, 7.53], [-1.976, 9.683, 7.538], [1.884, 7.718, 8.658], [-5.768, 3.887, 8.966], [-2.081, 7.675, 8.848], [-5.704, 7.622, 8.993], [-1.862, 3.894, 8.966], [-0.111, 8.538, 9.572], [0.037, 2.836, 10.253], [-0.163, 0.374, 10.11], [-3.733, 4.341, 10.404], [0.707, 5.76, 10.761], [-3.637, 7.843, 11.397], [-3.888, 2.116, 11.399], [-4.554, 10.673, 12.067], [0.971, 3.324, 12.556], [-1.219, 8.908, 13.296], [-2.957, 5.322, 12.613], [-5.755, 4.131, 12.914], [-1.052, 6.607, 12.696], [-1.709, 1.754, 13.245], [-0.716, 4.544, 13.754], [-4.577, 6.554, 14.185], [-6.918, 6.63, 14.922], [-3.174, 4.217, 14.606], [2.109, 5.542, 14.624], [-1.908, 6.958, 15.411], [-4.169, 2.254, 15.278], [-0.196, 0.574, 15.625], [-2.751, 9.967, 15.84], [1.127, 8.108, 16.061], [-1.557, 3.287, 16.907], [-5.089, 4.917, 16.854], [-3.953, 7.985, 17.089], [0.188, 6.039, 17.228], [1.324, 3.797, 17.265], [-2.36, 6.18, 18.359], [-0.92, 8.897, 18.296], [2.949, 6.82, 18.168], [0.386, 1.844, 18.835], [-3.287, 4.033, 19.723], [-2.009, 1.891, 19.624], [-5.833, 3.731, 19.601], [-4.745, 6.718, 19.938], [-0.364, 4.783, 19.973], [0.831, 7.468, 20.317], [-3.228, 9.32, 20.465], [-1.862, 7.218, 20.71], [2.107, 5.419, 21.333], [-0.254, 0.391, 21.637], [-4.462, 2.172, 21.91], [-2.909, 5.191, 22.037], [0.975, 3.186, 22.217]]}}], "notes_on_the_results": {"notes": ["in cells 1, 2 and 3 the two interfaces together are rich in the semiconductor's anions, as the search could choose among a face's endings and add atoms; a real contact with fewer to draw on could have another barrier", "in 2 of its 3 cells the two crystals have mixed, so the interface isn't abrupt: the barrier there is that of the mixed layer found, and not of the contact's own crystal and face, and the interface energy includes the heat of that reaction, as far as this thin cell and short search let it go", "the search could add or remove atoms at the chemical potentials given, as if from a reservoir, and the interface energy includes what that gained; had the two crystals been their only source, with pure elements left over, the same cells would give −0.72 J/m², or less if those elements reacted in turn"]}, "run_times": ["structure search with the learned potential PET-MAD, 3 runs (90 to 144 atoms): 256 to 689 s each on 16 vCPUs (AMD EPYC, Intel Xeon).", "r²SCAN relaxation in our DFT code, 3 runs (90 to 144 atoms): 110 to 258 s each on 16 vCPUs (AMD EPYC, Intel Xeon).", "r²SCAN single point in our DFT code (113 atoms): 847 s on 16 vCPUs (AMD EPYC).", "r²SCAN single point in our DFT code, 2 runs (90 to 144 atoms): 168 to 261 s each on 16 vCPUs (AMD EPYC, Intel Xeon)."]}